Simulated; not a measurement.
{"formula": "Y2TiCo2", "space_group": "Immm", "property": "electric field gradients and quadrupole couplings", "method": {"name": "r²SCAN", "program": "dft", "known_error": "In our tests on 74 crystals, none a known magnet or with a U, 83 quadrupole couplings lay typically 10% from the measured ones, but small ones can be far off, and in four salts with nearly degenerate d orbitals Fe's Mössbauer splittings were mostly 1.6 to 3 times too large."}, "notes": ["The gradients are for atoms at rest. Vzz is the tensor's principal value of largest size. A coupling is the size of eQVzz/h, for the isotope's tabulated quadrupole moment Q (Stone, IAEA, INDC(NDS)-0833, 2021).", "The gradients are those of the magnetic state, whose order, uneven filling of the orbitals or slight distortion can give a site a gradient or an asymmetry that the structure's symmetry forbids. Where it makes a site's atoms differ, the largest is given. An NQR line leaves out the hyperfine field of that order, which would split it.", "The remaining notes are on the crystal's structure and ground state.", "r²SCAN puts the magnetic metals Cr, Fe and Co too low in energy beside many of their compounds, so one that has been made can seem unstable, most of all where that element is among its competing phases.", "r²SCAN can give a metal moments that are too large, or that the real one lacks, and can choose the wrong order."], "caution": "Some of these results are doubtful; see the notes after them.", "values": {"sites": {"Y": {"Vzz_1e21_V_per_m2": 5.55, "asymmetry": 0.85}, "Ti": {"Vzz_1e21_V_per_m2": 3.26, "asymmetry": 0.81, "isotope": "49Ti", "quadrupole_coupling_size_MHz": 19.5, "highest_NQR_line_MHz": 3.87}, "Co": {"Vzz_1e21_V_per_m2": 1.73, "asymmetry": 0.35, "Vzz_axis": "along a", "isotope": "59Co", "quadrupole_coupling_size_MHz": 17.6, "highest_NQR_line_MHz": 3.73}}}, "structure": {"cell": {"a": 3.831, "b": 5.532, "c": 9.127}, "sites": [["Y", "4i", 0, 0, 0.2981], ["Ti", "2b", 0, 0.5, 0.5], ["Co", "4g", 0, 0.2837, 0]], "relaxed_in": "r²SCAN", "starting_structure": "a calculated one from the Alexandria database"}, "ground_state": {"method": "r²SCAN", "program": "dft", "energy_above_hull_meV_per_atom": 129, "magnetic_order": "antiferromagnetic", "kind_of_order_is_decided_in_this_method": false}, "notes_on_the_results": {"notes": ["By Löwdin's projections, Co's d orbitals hold 7.92 electrons, and dxy + dx²−y² − (dxz + dyz)/2 − dz² is −0.11, with z along the axis of Vzz. These counts move charge from anions to cations, so they compare only between sites with like neighbours, and to about 0.03 electron. A positive imbalance makes Vzz more positive, but uneven p orbitals, which aren't counted, often outweigh it.", "At Y and Ti, a coarser mesh of k-points may change the gradient by up to a quarter, or by 0.04 × 10²¹ V/m² where it is small.", "Where the asymmetry is near 1, Vzz's sign and axis say little.", "The remaining notes are on the crystal's structure and ground state.", "The magnetic order is undecided, since the lowest states are too close to rank with confidence."]}, "run_times": {"this_property": ["r²SCAN single point with electric field gradients, 2 runs (10 atoms, spin-polarised): 84 s (960 k-points) and 2.8 min (2,112 k-points) on 16 vCPUs (AMD EPYC).", "r²SCAN single point (10 atoms, 480 k-points, spin-polarised): 65 s on 16 vCPUs (AMD EPYC).", "Together these used 84 vCPU-minutes."]}}